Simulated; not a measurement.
{"formula": "Ba2GeAs2", "space_group": "P2_1/c", "property": "point defect", "of": {"defect": "As vacancy", "site": ["As", "4e", 0.2436, 0.099, 0.6671]}, "method": {"name": "HSE06 supercell at one k-point, with the atoms held where r²SCAN+rVV10 left them after a search in PBEsol, and corrected for its size", "program": "VASP 6.6.1, with our DFT code for the band gap and the permittivities, and pydefect 0.10.1 for the correction", "known_error": "Seven anion vacancies' levels were 0.5 eV from measured ones on average."}, "caution": "Some of these results are doubtful; see the notes after them.", "structure": {"cell": {"a": 8.743, "b": 9.69, "c": 7.662, "beta": 106.04}, "sites": [["Ba", "4e", 0.0034, 0.1418, 0.2577], ["Ba", "4e", 0.4824, 0.6625, 0.1022], ["Ge", "4e", 0.3604, 0.0318, 0.9756], ["As", "4e", 0.2363, 0.6003, 0.6637], ["As", "4e", 0.2436, 0.099, 0.6671]], "relaxed_in": "r²SCAN+rVV10", "starting_structure": "a calculated one from the Materials Project"}, "values": {"host_band_gap_eV": 0.91, "stable_charges": [1, 0, -1], "transition_levels": [{"charges": "+1/0", "above_valence_band_eV": 0.61, "below_conduction_band_eV": 0.3}, {"charges": "0/-1", "above_valence_band_eV": 0.64, "below_conduction_band_eV": 0.27}]}, "ground_state": {"method": "r²SCAN+rVV10", "program": "our DFT code", "energy_above_hull_meV_per_atom": 0, "magnetic_order": "none"}, "notes_on_the_results": {"notes": ["Charges from +3 to −1 were calculated, in a supercell of 60 atoms whose images lie 9.7 Å apart. There, at one mean-value k-point, away from Γ, VASP relaxed nine defect structures with PBEsol, and then, with r²SCAN+rVV10, the best at each charge that the defect held. A relaxation stops, often at its first step in the second functional, once it is predicted to gain under 4 meV more in the first or 8 meV in the second, and that gain is counted. One that runs out of steps may have up to 50 meV left. The size correction (after Kumagai and Oba) uses a static permittivity of 14.9 to 18.9 by axis. Of two sites it is on the one that is lowest at a charge of +3, by 0.01 eV in PBEsol. Its other charges were started only there, and on another site its levels may differ.", "VASP then ran HSE06 on four of the defect's structures and on the perfect cell, with the atoms held. Those are the states that were stable in r²SCAN or might become so, and the hybrid hasn't tested any other charge. The valence-band top is the perfect cell's highest level, moved by r²SCAN's step from its k-point to the true top, and the gap of 0.9 eV is HSE06's by our DFT code.", "As the Fermi level rises through the gap, the defect's charge goes from +1 to 0, then −1. (+1/0) lies 0.61 eV above the valence-band top and 0.30 eV below the conduction-band bottom. (0/−1) lies 0.64 eV above the valence-band top and 0.27 eV below the conduction-band bottom.", "Counting from the valence-band top, the study from r²SCAN+rVV10's energies, in the same gap, has (+1/0) at 0.50 eV; (0/−1) at 0.60 eV. That study's energy at a charge of 0 isn't plain r²SCAN's, whose self-interaction tends to spread a carrier. The trapped electron's energy is taken from its orbital, as calculated in the same structure without that carrier. Not all of that study's levels are settled.", "At a charge of +1, its nearest Ge (at first 2.39 Å away) moves about 0.25 Å inwards. At a charge of 0, with one unpaired electron and 41% of the atoms' spin on two Ge, its nearest Ge (at first 2.39 Å away) moves about 0.25 Å inwards. At a charge of −1, its nearest Ge (at first 2.39 Å away) moves about 0.2 Å inwards.", "With self-interaction taken out, the study in r²SCAN traps an electron 0.41 eV from the conduction-band bottom, at a charge of 0. Methods can differ by half an eV or more on such a carrier, even on one structure.", "The charge 0 is stable by only 0.02 eV, which is within this method's error, so it may not be stable at all.", "The remaining notes are on the crystal's structure and ground state.", "At its size, the gap in r²SCAN+rVV10 is typically 20 to 40% too narrow, by our tests, and can be under half the real one."]}, "run_times": {"this_property": ["Our DFT code, r²SCAN single point (20 atoms, 16 k-points): 16 s on 4 vCPUs (AMD EPYC).", "Our DFT code, r²SCAN single point (20 atoms, 72 k-points): 14 s on 16 vCPUs (AMD EPYC).", "Our DFT code, r²SCAN single point with band energies, 3 runs (20 atoms, 40 k-points): from 13 s (bands at 29 k-points) to 34 s (bands at 99 k-points) on 16 vCPUs (AMD EPYC), summing to 62 s.", "Our DFT code, HSE06 single point with band energies (20 atoms, 24 k-points, bands at 3 k-points): 4.5 min on 32 vCPUs (AMD EPYC).", "Our DFT code, r²SCAN single point with band energies (20 atoms, 36 k-points, bands at 4 k-points): 10 s on 16 vCPUs (Intel Xeon).", "Our DFT code, r²SCAN DFPT Γ-point phonons, permittivity and Born charges with their ground state (20 atoms, 40 k-points, further k-points of its own for the field's response): 3.9 min on 16 vCPUs (AMD EPYC).", "pydefect, finite-size charge corrections, 26 runs: 2 to 5 s each on 4 vCPUs (AMD EPYC), summing to 86 s.", "Its runs, timed or not, include those on the perfect crystal, and the semilocal search for the defect's structures."]}}